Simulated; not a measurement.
{"material": "amorphous In₅₁Si₂₉Zn₁₅Ga₅ oxide", "family": "amorphous oxide semiconductors", "design": {"base": "In", "second": "Si", "second_percent": 29, "third": "Zn", "third_percent": 15, "fourth": "Ga", "fourth_percent": 5}, "nominal_atomic_percent": {"Ga": 1.95, "In": 19.84, "O": 61.09, "Si": 11.28, "Zn": 5.84}, "method": "One cell of this glass, which learned potentials quenched from the melt and DFT then relaxed. One cell's values scatter about the glass's. Springs kept the hot anions from pairing. So fast a quench leaves more disorder than a real glass has, and the composition may really crystallise or unmix. VASP then calculated the cells in r²SCAN+rVV10 at one k-point, without spin. A cell counts as relaxed if no force is over 0.15 eV/Å. A learned potential proposes how the ions follow a strain or a field, and directions in which it slides are pinned. That can leave one cell's modulus a fifth too high. The moduli are Voigt's averages, an upper bound. Neighbours are counted within 1.32 times the cation's usual distance to its three nearest anions, and their means are over the cations. The mean bond length averages each kind of bond's median. The formation energy is from the elements' crystals and molecules, whose runs had their own cutoff and k-meshes, with no correction. The electrons' responses are plain r²SCAN's. The spectrum is of independent electrons on a finer mesh, with the empty bands raised by HSE06's shift. Tauc's line is fitted where α is 30,000 to 200,000 per cm, and no gap is given where it ends well below the cells' lowest transitions. The index is at 633 nm, from ε∞ in a finite field, with that spectrum's dispersion.", "check_against_measurements": {"summary": "Against measurements on dense films and bulk glasses of oxides and oxynitrides, this method's mean error, and its root-mean-square error in a change, were: density 1% low and 5% (45 cases); Young's modulus 18% low and 21% (29 cases); index 1% high and 3% (34 cases); dielectric constant κ 3% low and 37% (76 cases); Tauc gap 13% low and 23% (31 cases, and 1 with no value). Over amorphous materials of all sorts, they were 1% high and 2% for 50 bond lengths, and 1% high and 13% for 53 coordination numbers. No formation energy or thermal conductivity was compared.", "properties": {"density": {"bar": "met", "least_change_taken_as_resolved": "12%"}, "Young's modulus": {"bar": "missed, with an error in a change of 21% (23% among films), against a bar of 11% and 64% for predicting no change", "least_change_taken_as_resolved": "26%"}, "refractive index": {"bar": "missed, with an error in a change of 4.1% among films, against a bar of 3.5% and 19% for predicting no change", "least_change_taken_as_resolved": "7%"}, "dielectric constant κ": {"bar": "missed, with an error in a change of 37% (45% among films), against a bar of 15% and 90% for predicting no change", "least_change_taken_as_resolved": "57%"}, "mean bond length": {"bar": "missed, with an error in a change of 2.7% among films, against a bar of 2% and 22% for predicting no change", "least_change_taken_as_resolved": "4%"}, "mean coordination number": {"bar": "missed, with an error in a change of 13% (15% among films), against a bar of 10% and 69% for predicting no change", "least_change_taken_as_resolved": "17%"}}}, "atoms_in_the_cell": {"Ga": 2, "In": 20, "O": 61, "Si": 11, "Zn": 6}, "density_g_per_cm3": 5.37, "youngs_modulus_gpa": 98.21, "mean_coordination": 4.897, "mean_bond_length_angstrom": 1.998, "formation_energy_ev_per_atom": -2.154, "bulk_modulus_gpa": 92.941, "shear_modulus_gpa": 37.092, "failures": [], "structure_from_the_learned_potential": {"cubic_cell_side_angstrom": 10.883, "positions_angstrom": {"Ga": [[8.891, 9.077, 5.329], [7.056, 2.087, 10.707]], "In": [[7.661, 10.375, 8.113], [5.074, 6.039, 3.558], [1.406, 8.56, 6.567], [5.491, 5.356, 9.41], [5.53, 2.48, 7.401], [2.427, 7.66, 2.807], [10.677, 4.552, 9.637], [1.235, 10.701, 3.738], [10.546, 9.058, 9.646], [2.107, 6.997, 9.742], [3.908, 6.024, 6.759], [0.582, 2.042, 1.207], [0.482, 5.408, 6.595], [8.563, 7.123, 7.483], [4.86, 0.256, 9.803], [9.086, 10.571, 1.422], [7.166, 5.295, 1.194], [1.456, 4.435, 3.595], [2.636, 3.304, 9.002], [3.883, 1.965, 1.667]], "O": [[7.435, 9.177, 1.514], [1.322, 2.124, 7.739], [4.333, 1.846, 5.858], [5.95, 9.505, 9.02], [7.517, 3.939, 2.903], [6.4, 6.647, 10.709], [2.915, 9.711, 7.415], [8.055, 6.029, 5.617], [7.131, 3.676, 6.643], [6.869, 6.808, 2.766], [10.846, 3.477, 2.573], [2.754, 3.712, 1.858], [7.075, 3.918, 10.465], [4.392, 8.073, 3.495], [5.417, 5.264, 5.433], [8.97, 8.417, 3.553], [5.747, 1.846, 3.498], [6.612, 6.038, 7.724], [10.035, 2.266, 6.137], [7.76, 1.011, 6.633], [8.559, 8.402, 9.186], [10.649, 0.545, 2.52], [9.657, 5.124, 7.865], [2.087, 6.605, 6.118], [9.682, 10.699, 5.136], [3.227, 1.246, 3.478], [1.418, 0.875, 5.528], [1.389, 3.617, 5.598], [3.91, 4.303, 10.47], [4.394, 4.235, 7.864], [8.298, 1.872, 4.231], [0.503, 6.947, 2.37], [3.97, 6.962, 8.687], [2.976, 5.798, 3.632], [1.64, 9.155, 10.47], [9.16, 5.943, 1.597], [2.352, 0.855, 0.673], [6.498, 1.445, 8.896], [0.108, 6.379, 10.647], [5.39, 1.569, 0.462], [3.808, 1.568, 8.586], [7.814, 1.614, 1.681], [1.298, 8.754, 4.461], [1.563, 5.095, 8.51], [9.84, 10.79, 8.414], [9.475, 2.577, 9.187], [6.653, 9.048, 4.124], [4.058, 9.803, 0.229], [2.206, 9.613, 2.136], [2.884, 6.388, 0.849], [1.087, 3.269, 10.515], [10.642, 5.428, 4.55], [7.673, 8.903, 6.635], [4.671, 10.443, 4.799], [9.961, 8.56, 0.781], [10.63, 0.588, 10.774], [8.213, 0.497, 10.343], [0.682, 7.791, 8.374], [4.872, 8.053, 6.049], [10.177, 7.897, 6.098], [5.039, 4.935, 1.812]], "Si": [[2.524, 10.074, 0.606], [6.841, 5.255, 6.283], [5.122, 8.899, 4.694], [8.912, 1.167, 5.534], [7.452, 8.304, 2.905], [0.827, 2.219, 6.214], [4.544, 1.132, 4.441], [7.311, 2.319, 3.057], [3.576, 4.922, 1.056], [10.33, 6.991, 1.137], [9.628, 1.014, 9.589]], "Zn": [[8.774, 3.292, 7.531], [6.996, 8.406, 10.453], [2.821, 0.691, 7.121], [4.543, 8.721, 7.892], [10.606, 7.336, 4.169], [9.378, 4.627, 3.245]]}}, "structure_relaxed_by_dft": {"cubic_cell_side_angstrom": 10.835, "positions_angstrom": {"Ga": [[8.8, 9.035, 5.293], [7.055, 2.079, 10.644]], "In": [[7.632, 10.325, 8.086], [5.063, 6.004, 3.539], [1.387, 8.539, 6.541], [5.468, 5.322, 9.353], [5.521, 2.45, 7.354], [2.424, 7.628, 2.81], [10.624, 4.545, 9.627], [1.222, 10.658, 3.728], [10.52, 9.045, 9.611], [2.116, 6.972, 9.692], [3.874, 5.969, 6.705], [0.602, 2.037, 1.212], [0.468, 5.39, 6.583], [8.523, 7.096, 7.465], [4.835, 0.252, 9.769], [9.052, 10.526, 1.419], [7.133, 5.277, 1.169], [1.435, 4.423, 3.594], [2.624, 3.277, 8.963], [3.883, 1.976, 1.664]], "O": [[7.39, 9.162, 1.484], [1.278, 2.097, 7.754], [4.288, 1.86, 5.823], [5.919, 9.46, 8.982], [7.447, 3.95, 2.897], [6.337, 6.627, 10.66], [2.919, 9.657, 7.381], [8.026, 6.0, 5.543], [7.114, 3.641, 6.595], [6.839, 6.787, 2.736], [10.775, 3.46, 2.573], [2.719, 3.701, 1.867], [7.057, 3.916, 10.381], [4.402, 8.053, 3.433], [5.393, 5.206, 5.398], [8.947, 8.39, 3.504], [5.709, 1.835, 3.466], [6.606, 5.996, 7.675], [9.952, 2.242, 6.155], [7.636, 0.954, 6.547], [8.53, 8.394, 9.165], [10.598, 0.553, 2.506], [9.596, 5.127, 7.861], [2.06, 6.588, 6.088], [9.623, 10.652, 5.102], [3.182, 1.23, 3.458], [1.388, 0.845, 5.538], [1.368, 3.583, 5.599], [3.882, 4.277, 10.42], [4.372, 4.195, 7.816], [8.269, 1.904, 4.209], [0.514, 6.891, 2.378], [3.959, 6.912, 8.631], [2.976, 5.767, 3.648], [1.678, 9.109, 10.413], [9.125, 5.901, 1.568], [2.378, 0.859, 0.652], [6.496, 1.428, 8.854], [0.134, 6.367, 10.603], [5.376, 1.583, 0.446], [3.8, 1.55, 8.541], [7.79, 1.625, 1.665], [1.296, 8.716, 4.443], [1.548, 5.066, 8.472], [9.811, 10.764, 8.331], [9.428, 2.588, 9.181], [6.651, 9.033, 4.106], [4.097, 9.751, 0.286], [2.182, 9.575, 2.132], [2.889, 6.378, 0.855], [1.089, 3.261, 10.481], [10.581, 5.398, 4.553], [7.595, 8.841, 6.62], [4.648, 10.398, 4.791], [9.94, 8.535, 0.795], [10.638, 0.563, 10.702], [8.214, 0.478, 10.298], [0.674, 7.762, 8.336], [4.85, 7.983, 5.995], [10.107, 7.873, 6.081], [5.02, 4.878, 1.804]], "Si": [[2.549, 10.026, 0.613], [6.826, 5.22, 6.227], [5.11, 8.86, 4.661], [8.837, 1.16, 5.508], [7.424, 8.28, 2.868], [0.794, 2.193, 6.225], [4.505, 1.129, 4.416], [7.271, 2.327, 3.038], [3.553, 4.898, 1.055], [10.296, 6.96, 1.141], [9.624, 1.013, 9.534]], "Zn": [[8.737, 3.317, 7.526], [6.944, 8.383, 10.42], [2.812, 0.679, 7.086], [4.548, 8.663, 7.847], [10.556, 7.308, 4.169], [9.306, 4.612, 3.27]]}}, "run_times": ["melt and quench on the learned potential PET-MAD-S 1.6 (with VASP's single points, to correct its pressure), 6 runs (100 to 103 atoms): 2,098 to 3,379 s each on 16 vCPUs (AMD EPYC, Intel Xeon).", "r²SCAN+rVV10 relaxation in VASP, 6 runs (100 to 103 atoms): 827 to 6,872 s each on 16 vCPUs (AMD EPYC, Intel Xeon).", "r²SCAN response to a field in VASP, 4 runs (100 to 103 atoms): 2,020 to 3,154 s each on 16 vCPUs (AMD EPYC, Intel Xeon).", "r²SCAN+rVV10 force constants in VASP, 4 runs (100 to 103 atoms): 1,224 to 1,973 s each on 16 vCPUs (AMD EPYC).", "r²SCAN+rVV10 elastic constants in VASP, with no result: 3,034 s on 16 vCPUs (Intel Xeon).", "HSE06 levels in VASP, 4 runs (100 to 103 atoms): 155 to 387 s each on 16 vCPUs (AMD EPYC).", "r²SCAN optical spectrum in VASP, 4 runs (100 to 103 atoms): 1,495 to 2,380 s each on 16 vCPUs (AMD EPYC).", "r²SCAN+rVV10 elastic constants in VASP, 5 runs (100 to 103 atoms): 2,622 to 3,612 s each on 16 vCPUs (AMD EPYC, Intel Xeon)."]}